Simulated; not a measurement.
{"formula": "Y2MgS4", "space_group": "Fd-3m", "property": "refractive index and optical absorption", "method": {"name": "r²SCAN by independent particles, moved to HSE06's gap, without excitons, local fields, phonons or spin–orbit coupling", "program": "dft", "known_error": "In our tests on 54 crystals with direct gaps over 1.2 eV, it missed the refractive index measured below the gap by 3% on average, while Abbe numbers were about a quarter too high, and absorption near the edge was often only half the measured."}, "notes": ["The onsets share the error of HSE06's gap. In our tests on 150 semiconductors to which it gave 1 to 4 eV, HSE06 missed the measured gap by 0.3 eV on average, and was up to about 1 eV too narrow in ionic ones.", "The remaining notes are on the crystal's structure and ground state.", "The gap in r²SCAN is typically 20 to 30% too narrow, by our tests."], "values": {"refractive_index_at_long_wavelengths": 2.23, "electronic_permittivity": 4.98, "refractive_index_at_589_nm": 2.34, "abbe_number": 15, "onset_of_direct_absorption_at_1_per_μm_eV": 3.54, "onset_above_band_gap_eV": 0.76, "onset_of_direct_absorption_at_10_per_μm_eV": 3.89, "direct_absorption_at_589_nm_per_μm": 0, "efficiency_of_an_ideal_solar_cell_0.5_μm_thick_by_direct_absorption_percent": 1.3}, "structure": {"origin_choice": 2, "cell": {"a": 11.141}, "sites": [["Y", "16c", 0, 0, 0], ["Mg", "8b", 0.375, 0.375, 0.375], ["S", "32e", 0.2456, 0.2456, 0.2456]], "relaxed_in": "r²SCAN", "starting_structure": "a calculated one from the Materials Project"}, "ground_state": {"method": "r²SCAN", "program": "dft", "energy_above_hull_meV_per_atom": 11, "magnetic_order": "none"}, "notes_on_the_results": {"notes": ["Every transition is moved up by 0.51 eV, which makes the least direct gap 2.78 eV, as in HSE06. That is also its band gap.", "The transition across r²SCAN's least direct gap, at Γ, is weak: its Kane energy 2|p|²/m is 0.05 eV, as a mean over polarisations. That is summed over the 3 transitions within about 0.03 eV of the lowest. The first transition at that point whose mean Kane energy is 1 eV or more lies 1.04 eV higher.", "Direct absorption that is under 1 per μm, but can still matter in a thick piece, begins at the least direct gap of 2.78 eV.", "Up to 10 eV, the mean ε₂, smoothed, has peaks of 6.4 at 4.6 eV and 9.6 at 7.5 eV.", "Sunlight (AM1.5G) offers 3.3 mA/cm² above the band gap of 2.78 eV, of which a film 500 nm thick on a mirror, with no reflection at its front, absorbs 0.6. With only the radiative loss of a perfect absorber with that gap, a film's efficiency would be 1.3%."]}, "run_times": {"this_property": ["HSE06 single point with band energies (14 atoms, 3×3×3 k-mesh, bands at 2 k-points): 21 s on 16 vCPUs (AMD EPYC).", "r²SCAN single point with independent-particle optics, 2 runs (14 atoms, 4×4×4 k-mesh): 11 s (1 k-point for the optics, 45 empty bands) and 2.1 min (84 empty bands) on 4 vCPUs (AMD EPYC).", "Together these used 15 vCPU-minutes."]}}